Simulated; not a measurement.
{"formula": "Ba2PdPuO6", "space_group": "Fm-3m", "property": "a calculation that gave no result", "of": {"calculation": "an absorption spectrum", "settings": {"gap": "HSE06", "wavelength": 589, "thickness": 500}}, "method": {"name": "an absorption spectrum, for the crystal as relaxed in r²SCAN", "program": "dft"}, "notes": ["The remaining notes are on the crystal's structure and ground state.", "A partly filled 5f shell has several states in r²SCAN, and a calculation can end in one that is up to 0.1 eV per atom above the lowest, with another gap and another ranking of the magnetic orders.", "The ground state's two gaps alone don't show whether spin–orbit coupling has inverted the bands.", "r²SCAN can choose the wrong magnetic order, or give one to a crystal that really has none."], "caution": "The crystal's structure or ground state is in some doubt; see the notes after the results.", "structure": {"cell": {"a": 8.398}, "sites": [["Ba", "8c", 0.25, 0.25, 0.25], ["Pd", "4a", 0, 0, 0], ["Pu", "4b", 0.5, 0.5, 0.5], ["O", "24e", 0.2462, 0, 0]], "relaxed_in": "r²SCAN", "starting_structure": "a calculated one from the Open Quantum Materials Database"}, "ground_state": {"method": "r²SCAN", "program": "dft", "energy_above_hull_meV_per_atom": 36, "magnetic_order": "antiferromagnetic"}, "notes_on_the_results": {"notes": ["The electrons settled in another state when the spectrum was calculated.", "The remaining notes are on the crystal's structure and ground state.", "The ground state's moments on plutonium are the spins alone, without the orbital moments that spin–orbit coupling brings. The real moments on plutonium, and their order, may be quite different, or they may vanish.", "In its magnetic order, a distortion strains the crystal by up to 0.5% and shifts atoms by up to 0.07 Å, which is averaged out in the structure that is given.", "Without a U, the gap in r²SCAN of a compound with moments on an open d shell can be several times too narrow."]}, "run_times": {"this_calculation": ["r²SCAN single point with independent-particle optics (20 atoms, 294 k-points, 1 k-point for the optics, 78 empty bands, spin-polarised): 1.9 min on 16 vCPUs (Intel Xeon)."]}}